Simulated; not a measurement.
{"formula": "Rh2CdGa", "space_group": "P4/mmm", "property": "plasma frequency and Fermi velocity", "method": {"name": "r²SCAN", "program": "The DFT code and BoltzTraP2 26.3.1", "known_error": "In our tests on 28 metals, its plasma frequencies missed the measured ones by 13% in the median and were mostly too high, most of all in the magnets Fe and FeSn, at 1.7 and 2.6 times the measured."}, "notes": ["BoltzTraP2 interpolated the bands from 288 irreducible k-points. The sums over the Fermi surface are at 300 K, without spin–orbit coupling. The plasma frequency is Drude's, unscreened. All electrons are taken to have one mean free path λ, which isn't calculated. Correlations that make electrons heavier are left out."], "structure": {"cell": {"a": 3.035, "c": 6.451}, "sites": [["Rh", "2g", 0, 0, 0.2792], ["Cd", "1c", 0.5, 0.5, 0], ["Ga", "1d", 0.5, 0.5, 0.5]], "relaxed_in": "r²SCAN", "starting_structure": "a calculated one from the Open Quantum Materials Database"}, "values": {"plasma_frequency_eV": 5.37, "rms_fermi_velocity_1e5_m_per_s": 7.15, "resistivity_times_mean_free_path_1e-16_ohm_m2": 13.4, "lowest_plasma_frequency_eV": 4.65, "highest_plasma_frequency_eV": 5.69, "resistivity_times_mean_free_path_along_best_axis_1e-16_ohm_m2": 12.0, "resistivity_times_mean_free_path_along_worst_axis_1e-16_ohm_m2": 17.2}, "ground_state": {"method": "r²SCAN", "program": "dft", "energy_above_hull_meV_per_atom": 0, "magnetic_order": "none"}, "notes_on_the_results": {"notes": ["The plasma frequency is 5.69 eV in the ab plane and 4.65 along c, with a root mean square of 5.37. On their own k-mesh, these sums have 0.32 states per eV and atom at the Fermi level.", "The resistivity times λ is 12.0 × 10⁻¹⁶ Ω m² in the ab plane and 17.2 along c, with a harmonic mean of 13.4."]}, "run_times": {"this_property": ["r²SCAN single point with band energies, 3 runs (4 atoms, 726 k-points): from 5 s (bands at 126 k-points) to 6 s (bands at 288 k-points) on 4 vCPUs (AMD EPYC), summing to 16 s.", "BoltzTraP2, band interpolation and Boltzmann transport, 2 runs (4 atoms, 6 bands): 8 s (126 irreducible k-points) and 11 s (288 irreducible k-points) on 4 vCPUs (AMD EPYC).", "Together these used 2.3 vCPU-minutes."]}}